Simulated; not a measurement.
{"formula": "RuSbAs", "space_group": "Pmn2_1", "property": "effective masses", "method": {"name": "r²SCAN without spin–orbit coupling or phonons, as the bare bands' conductivity masses, averaged over each edge's carriers at 300 K", "program": "The DFT code and BoltzTraP2 26.3.1", "known_error": "We have no test on the edges of a gap that may lie between d levels, whose masses depend strongly on the functional."}, "notes": ["A carrier's mass is the harmonic mean over directions.", "The distance to the next band is the least at one k-point, among the states within 0.1 eV of the edge.", "Spin–orbit coupling on its heavy atoms can change the masses markedly.", "Coordinates of k are in the reciprocal axes of the conventional cell."], "caution": "Some of these results are doubtful; see the notes after them.", "values": {"electron_mass_mₑ": 0.74, "electron_masses_by_direction_mₑ": {"along c": 0.52, "along a": 0.63, "along b": 2.0}, "electron_density_of_states_mass_mₑ": 1.4, "effective_density_of_conduction_states_at_300_K_per_cm3": 4.2e+19, "conduction_bottom_at": "near k = (0.28, 0, 0)", "distance_to_the_next_conduction_band_eV": 0.47, "hole_mass_mₑ": 0.85, "hole_masses_by_direction_mₑ": {"along c": 0.54, "along b": 1.1, "along a": 1.3}, "hole_density_of_states_mass_mₑ": 2.0, "effective_density_of_valence_states_at_300_K_per_cm3": 7.3e+19, "valence_top_at": "near k = (0.19, 0.43, 0)", "distance_to_the_next_valence_band_eV": 0.55}, "structure": {"cell": {"a": 3.114, "b": 6.466, "c": 5.705}, "sites": [["Ru", "2a", 0, 0.2333, 0], ["Sb", "2a", 0, 0.616, 0.1622], ["As", "2a", 0, 0.8903, 0.8082]], "relaxed_in": "r²SCAN", "starting_structure": "a calculated one from the Open Quantum Materials Database"}, "ground_state": {"method": "r²SCAN", "program": "dft", "energy_above_hull_meV_per_atom": 27, "magnetic_order": "none"}, "notes_on_the_results": {"notes": ["The gap of these bands, 0.18 eV, is well under HSE06's with spin–orbit coupling, 0.58, but HSE06 can overstate the gaps of such compounds, so either may be the nearer.", "The remaining notes are on the crystal's structure and ground state.", "In r²SCAN, a gap as narrow as this crystal's is often half the real one, or less."]}, "run_times": {"this_property": ["r²SCAN single point with band energies, 5 runs (6 atoms, 200 k-points): from 8 s (bands at 2 k-points) to 38 s (bands at 282 k-points) on 4 vCPUs (Intel Xeon), summing to 1.9 min.", "r²SCAN single point with band energies, 2 runs (6 atoms, 200 k-points, bands at 320 k-points): 14 to 15 s each on 16 vCPUs (Intel Xeon).", "BoltzTraP2, band interpolation and Boltzmann transport (6 atoms, 4 bands, 658 irreducible k-points): 31 s on 4 vCPUs (AMD EPYC).", "Together these used 18 vCPU-minutes."]}}